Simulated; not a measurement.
{"step": "SiCl3* → SiCl2* + Cl*", "face": "ScSi(010)", "about": "Part of a network of reactions for the thermal atomic layer deposition of ScSi on itself. The slab was cut from the crystal at rev-vdW-DF2's lattice (a = 3.975, b = 9.870, c = 3.658 Å), and is 7.6 Å thick, with its lowest 50% of atoms held and Sc and Si outermost. In rev-vdW-DF2 it had the lowest surface energy of 26 endings of 9 low-index faces that aren't polar, each in its smallest cell, at chemical potentials midway between those of the film's equilibria with its two neighbouring solids. In rev-vdW-DF2's tests of this slab with Cl, CO and an adatom, a finer k-mesh than the energies' moved an energy of adsorption by up to 0.01 eV (0.6%), a wider cell (where the site was the same) by 0.007 eV (0.3%), and more held layers by 0.02 eV (1.1%), where the percentages are of those energies' mean size. Its low work function can bring the program's warning of density in the vacuum, but 7.5 Å more vacuum moved the energies of HN(CH₃)₂, CH₃ and Br by at most 0.001 eV (0.1% of their binding).", "method": "Plane-wave PAW DFT in our DFT code. rev-vdW-DF2 made the structures and vibrations, from starts that learned potentials proposed, and r²SCAN+rVV10, optB88-vdW and RPBE are single points on those structures. optB88-vdW is close kin to rev-vdW-DF2, so their agreement shows little, and RPBE has no dispersion, so it binds large fragments too weakly. A star marks what is adsorbed. Each fragment is alone in its cell on a clean face, where a film that grows is crowded and rough. Energies are electronic, with no zero-point energy unless they say so. The slab is Sc32Si32, with its lowest 32 atoms held, in a cell of 1.16 nm² by 25 Å, with a dipole correction. Its k-mesh is 2×2 shifted for structures and 3×3 for energies, which are extrapolated from a Gaussian smearing of 0.2 eV. Each energy had a search for lower electronic states. rev-vdW-DF2's also tested for a magnet, and the other methods have spin only where it found one. Wavenumbers are with the slab held still, so by the reduced mass the stretch of a bond to one of its atoms is too low, by up to about half where that atom is much the lighter. Reactants and products are each at their lowest found, and apart, from runs that aren't among those timed here. Atoms count as bonded within 1.22 times the sum of their covalent radii plus 0.1 Å, and hollows of different stacking aren't told apart.", "search": "The learned potential PET-MAD began 18 scans and 40 guesses with the bonds half made, and refined the lowest, which it also tried at 24 other places. Another learned potential climbed from 32 copies of the lowest tops. DFT tried 2 of the lowest paths, and a lower one may exist. Moves between sites and conformers are taken to be faster than the step. One calculator jumped between all these structures, which is the likely cause of any warning on its trajectory's energy.", "known_errors": ["Against 15 barriers of small molecules on Ru, Rh, Ir and NiAl, derived from measurements (three are those of functionals that match molecular beams, one of them RPBE), the mean absolute error was 0.41 eV (46% of the mean size) in rev-vdW-DF2, 0.50 (55%) in r²SCAN+rVV10, 0.35 (39%) in optB88-vdW and 0.16 (18%) in RPBE. On average rev-vdW-DF2 put the 7 from the gas 0.56 eV (77%) too low, the 5 splittings on the surface 0.29 eV (31%) too low and the 3 recombinations 0.28 eV (22%) too high. In rev-vdW-DF2, 29 differences between them of over 0.2 eV (0.87 on average) were 58% off, and 86% had the right sign. So rev-vdW-DF2 missed our pass mark (0.2 eV and 25%, with differences under 50% off and 85% right in sign). RPBE met it. Trends between faces are barely tested. No measured case had a halogen, a precursor or a large ligand, or was on Mo or a silicide.", "A random 162 steps were searched again on PET-MAD alone, about three times as hard and from another seed. In rev-vdW-DF2 its top was over 0.1 eV lower (about 14% of a typical barrier) in 24, and that much higher in 11. Only 10 of the lower ones were converged saddles that lead to the products, and those were at most 0.5 eV lower.", "As a test of the program alone, VASP made r²SCAN+rVV10 single points on the same structures for 1099 steps of smaller fragments without spin. Its barriers differed from our DFT code's by a mean 0.004 eV (0.6% of their mean size), and by at most 0.03."], "outcome": "The top is a saddle that was converged on DFT's forces, with a negative curvature along its mode. DFT relaxations from its two sides gave the structures before and after it. Those could stop at 0.05 eV/Å, so either may be a shelf and no true minimum.", "top_above_the_reactants_eV": {"rev-vdW-DF2": 0.0, "r²SCAN+rVV10": 0.01, "optB88-vdW": 0.0, "RPBE": 0.01, "range": "0.01 eV, of values near zero (0.01 eV without RPBE)"}, "reaction_energy_eV": {"rev-vdW-DF2": -1.28, "r²SCAN+rVV10": -1.3, "optB88-vdW": -1.31, "RPBE": -1.18, "range": "0.13 eV, 10% of their mean size (0.03 eV without RPBE)", "signs": "agree"}, "rates": {"about": "By transition-state theory, at kT/h over the highest in free energy of the top and the two sides, with no tunnelling, diffusion or count of equivalent paths. Where two fragments meet, a constant is per site, and is to be multiplied by both coverages. The adsorbate's atoms vibrate harmonically on a rigid slab, with imaginary modes and those under 50 cm⁻¹ raised to that, which understates the entropy of what is loosely bound.", "°C": [200, 300, 400], "forward": {"rev-vdW-DF2_zero_point_change_to_the_top_eV": -0.01, "rev-vdW-DF2_prefactor_over_the_top_at_300_°C_per_s": "2.0e+12", "log10_rate_constant_per_s": {"rev-vdW-DF2": [12.3, 12.3, 12.3], "r²SCAN+rVV10": [12.2, 12.3, 12.3], "optB88-vdW": [12.3, 12.3, 12.3], "RPBE": [12.2, 12.2, 12.3], "range": [0.1, 0.1, 0.0], "range_without_RPBE": [0.1, 0.0, 0.0]}}, "backward": {"rev-vdW-DF2_zero_point_change_to_the_top_eV": 0.01, "rev-vdW-DF2_prefactor_over_the_top_at_300_°C_per_s": "3.2e+12", "log10_rate_constant_per_s": {"rev-vdW-DF2": [-1.2, 1.2, 2.8], "r²SCAN+rVV10": [-1.5, 0.9, 2.6], "optB88-vdW": [-1.5, 0.9, 2.6], "RPBE": [-0.2, 2.0, 3.6], "range": [1.3, 1.1, 1.0], "range_without_RPBE": [0.3, 0.3, 0.2]}}}, "in_rev-vdW-DF2": {"apart": {"SiCl3*": "Si to 1 Sc; Cl to 1 Sc; Cl to 2 Sc", "Cl*": "Cl to 2 Sc", "SiCl2*": "Cl to 2 Sc (×2); Si to 4 Sc and 1 Si"}, "along_the_path": {"before": {"eV_against_the_top_on_the_structures_mesh": 0.0, "parting_Cl1–Si2_Å": 2.46, "bonded": "Cl to 2 Sc; Si to 1 Sc; Cl to 1 Sc"}, "top": {"eV_against_the_top_on_the_structures_mesh": 0.0, "parting_Cl1–Si2_Å": 2.56, "bonded": "Cl to 2 Sc; Si to 1 Sc; Cl to 1 Sc"}, "after": {"eV_against_the_top_on_the_structures_mesh": -0.04, "parting_Cl1–Si2_Å": 3.22, "bonded": "Cl to 2 Sc; Si to 1 Sc; Cl to 1 Sc"}}, "at_the_top": {"bonds_to_the_slab_Å": {"Cl1–Sc(s)": [2.69, 2.74], "Si2–Sc(s)": [2.69], "Cl4–Sc(s)": [2.6]}, "own_bonds_Å": {"Cl1–Si2": 2.56, "Si2–Cl3": 2.12, "Si2–Cl4": 2.29}, "bader_charge_e": -1.16, "bader_charges_e": {"Cl1": -0.72, "Si2": 1.02, "Cl3": -0.73, "Cl4": -0.74}, "work_function_eV": {"clean": 2.93, "with_it": 4.0}, "d_band_centre_of_the_bonded_atoms_when_clean_eV": 1.38, "largest_move_of_a_slab_atom_Å": 0.17, "wavenumbers_cm-1": "30 53 64 80 86 129 133 163 188 216 295 445", "structure_Å": "Cl1 0.00 0.00 2.19; Si2 2.29 -1.16 2.18; Cl3 2.60 -0.55 4.19; Cl4 1.27 -3.16 2.62; Sc(s) 0.97 1.41 0.11; Sc(s) -1.37 -1.13 0.11; Sc(s) 3.92 -1.17 0.04; Sc(s) 1.46 -3.85 0.12"}}, "doubts": ["Some of these results are doubtful; see the notes after them."], "notes_on_the_results": {"doubts": ["On a rigid slab the saddle has no imaginary mode, so its lowest one is left out of the rates."]}, "run_times": ["a search for a fragment's poses with the learned potential PET-MAD (68 atoms): 343 s on 16 vCPUs (Intel Xeon).", "a search for a step's saddles with the learned potential PET-MAD (68 atoms): 1,022 s on 16 vCPUs (Intel Xeon).", "rev-vdW-DF2 search for a saddle and its ends in our DFT code, with the learned potential PET-MAD choosing the steps (68 atoms): 404 s on 16 vCPUs (AMD EPYC).", "rev-vdW-DF2 relaxation of a slab in our DFT code (64 atoms): 66 s on 16 vCPUs (Intel Xeon).", "rev-vdW-DF2 single point on a slab in our DFT code, with a search for lower electronic states, 3 runs (64 to 68 atoms): 26 to 242 s each on 16 vCPUs (AMD EPYC, Intel Xeon).", "r²SCAN+rVV10 single point on a slab in our DFT code, with a search for lower electronic states, 2 runs (64 to 68 atoms): 99 to 129 s each on 16 vCPUs (AMD EPYC).", "optB88-vdW single point on a slab in our DFT code, with a search for lower electronic states, 2 runs (64 to 68 atoms): 34 to 39 s each on 16 vCPUs (AMD EPYC).", "RPBE single point on a slab in our DFT code, with a search for lower electronic states, 2 runs (64 to 68 atoms): 29 to 48 s each on 16 vCPUs (AMD EPYC, Intel Xeon).", "searches for saddles and their ends with a learned potential, and not DFT (68 atoms): 20 s on one shared H100.", "rev-vdW-DF2 force constants of an adsorbate by finite differences in our DFT code (68 atoms): 221 s on 16 vCPUs (AMD EPYC)."]}